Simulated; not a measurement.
{"formula": "Sc5TaRu6", "space_group": "Cmmm", "property": "orbital make-up of the electronic states", "method": {"name": "r²SCAN, with Löwdin's projections of the states", "program": "our DFT code", "known_error": "In our tests on 61 crystals, our DFT code and VASP agreed within 0.05 eV on a centre and 1 point on a share nine times in ten, but another choice of orbitals often changes a share by 10 to 60% of itself, and typically moves a centre by 0.1 eV, or by 0.3 for an early metal's d and 0.7 for a metal's p."}, "notes": ["Our DFT code projects the states on free atoms' orbitals, made orthogonal by Löwdin's method, and our own script averages over energy, so counts and shares are approximate.", "A shell's centre is the mean energy of the middle 80% of its filled states, over all its element's atoms, and its marks are the means around their 10% and 90% points. Its count includes its share of the bonds, so a formally empty shell has one too.", "Energies are from the Fermi level, and states are counted down to −12 eV, or −17 for Sc 3d and Ta 5d. A shell may have gaps between its marks, so its centre is a mean and needn't be a level. Weight in a distant band can pull a mark far out, and the centre too.", "Densities of states are of both spins, and are converged to about 5%, except beside narrow peaks and in dips. Those at the Fermi level are averaged over about 0.1 eV, so beside a steep edge they take in its tail.", "The rest of the states lies in shells that aren't named, such as most elements' outer s, or in no orbital, as between the atoms. Most metals' empty p shells aren't projected on, so their neighbours' counts and shares take in part of that weight.", "The d shell of Sc is wide enough to take in part of the neighbours' states, so its weight in the filled states and at the Fermi level can be too high.", "These states are calculated without spin–orbit coupling, which would split Ta 5d."], "structure": {"cell": {"a": 4.503, "b": 13.498, "c": 6.371}, "sites": [["Sc", "2a", 0, 0, 0], ["Sc", "4i", 0, 0.3335, 0], ["Sc", "4j", 0, 0.3323, 0.5], ["Ta", "2d", 0, 0, 0.5], ["Ru", "4l", 0, 0.5, 0.2598], ["Ru", "8n", 0, 0.1623, 0.2548]], "relaxed_in": "r²SCAN", "starting_structure": "a calculated one from the Alexandria database"}, "values": {"filled_shells": {"Sc 3d": {"electrons_per_atom": 1.8, "centre_eV": -1.86, "lower_mark_eV": -3.5, "upper_mark_eV": -0.4}, "Ta 5d": {"electrons_per_atom": 3.7, "centre_eV": -2.7, "lower_mark_eV": -3.8, "upper_mark_eV": -0.7}, "Ru 4d": {"electrons_per_atom": 7.5, "centre_eV": -1.88, "lower_mark_eV": -3.4, "upper_mark_eV": -0.6}}, "states_at_the_fermi_level_per_eV_per_atom": 0.57, "mean_states_per_eV_per_atom_in_ranges_from_the_fermi_level": {"−1.5 to 0 eV": 1.37, "−0.3 to 0 eV": 0.78, "0 to 0.3 eV": 0.46, "0 to 1.5 eV": 0.27}, "shares_at_the_fermi_level_percent": {"Ru 4d": 38, "Sc 3d": 29, "Ta 5d": 8, "the rest": 25}, "states_at_the_fermi_level_per_eV_per_atom_of_its_element": {"Sc 3d": 0.4, "Ta 5d": 0.58, "Ru 4d": 0.43}}, "ground_state": {"method": "r²SCAN", "program": "our DFT code", "energy_above_hull_meV_per_atom": 0, "magnetic_order": "none"}, "notes_on_the_results": {"notes": ["Within 1.5 eV of the Fermi level the density of states, per eV and atom and averaged over about 0.1 eV, is highest (1.90) at −0.95 eV. Within 1.5 eV of the Fermi level it is lowest (0.15) at +1.20 eV."]}, "run_times": {"this_property": ["Our DFT code, r²SCAN single point with density of states (12 atoms, 384 k-points, 2,475-point k-mesh for the density of states): 58 s on 16 vCPUs (AMD EPYC)."]}}